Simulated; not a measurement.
{"formula": "Zr3Ir2Cu", "space_group": "Cmmm", "property": "electric field gradients and quadrupole couplings", "method": {"name": "r²SCAN", "program": "dft", "known_error": "In our tests on 74 crystals, 83 quadrupole couplings of various elements lay typically 10% from the measured ones, and within 25% four times in five, though small ones can be far off."}, "notes": ["Spin–orbit coupling is left out, which can move the gradients at and beside Ir. In our tests it moved some heavy elements' by next to nothing, and Bi's in Bi₂Se₃ by over half."], "caution": "Some of these results are doubtful; see the notes after them.", "structure": {"cell": {"a": 4.616, "b": 13.912, "c": 6.606}, "sites": [["Zr", "4k", 0, 0, 0.2522], ["Zr", "8n", 0, 0.3333, 0.2504], ["Ir", "2b", 0.5, 0, 0], ["Ir", "2c", 0.5, 0, 0.5], ["Ir", "4i", 0, 0.1638, 0], ["Cu", "4j", 0, 0.174, 0.5]], "relaxed_in": "r²SCAN", "starting_structure": "a calculated one from the Alexandria database"}, "values": {"sites": null}, "ground_state": {"method": "r²SCAN", "program": "dft", "energy_above_hull_meV_per_atom": 96, "magnetic_order": "none"}, "notes_on_the_results": {"notes": ["The gradients are for atoms at rest. Vzz is the tensor's principal value of largest size, in 10²¹ V/m², and η its asymmetry. C_Q is the size of eQVzz/h, for ¹⁹¹Ir, which has spin 3/2 and Q = +816 mb (Stone, IAEA, INDC(NDS)-0833, 2021). A site's number counts its element's sites in the structure's order. None is given as a value, since a gradient at Ir didn't settle.", "The gradient at Ir1 didn't settle, since its Vzz of about +1.61 changes by 0.48 on a coarser mesh of k-points.", "At Ir2, Vzz = +20.5 along c and η = 0.19, so ¹⁹¹Ir has C_Q = 404 MHz and its NQR line at 203 MHz.", "At Ir3, Vzz = −16.6 along c and η = 0.03, so ¹⁹¹Ir has C_Q = 327 MHz and its NQR line at 163 MHz.", "By Löwdin's projections, Ir2's d orbitals hold 7.97 electrons, and dxy + dx²−y² − (dxz + dyz)/2 − dz² is −0.04, with z along the axis of Vzz; Ir3's d orbitals hold 8.02 electrons, and dxy + dx²−y² − (dxz + dyz)/2 − dz² is +0.04, with z along the axis of Vzz. These counts move charge from anions to cations, so they compare only between sites with like neighbours, and to about 0.03 electron. A positive imbalance makes Vzz more positive, but uneven p orbitals, which aren't counted, often outweigh it.", "Vzz at other sites: Zr1 +3.12, Zr2 −1.94, Cu +1.75.", "At another element's site that isn't called unsure, a coarser mesh of k-points may change the gradient by up to a quarter, or by 0.04 × 10²¹ V/m² where it is small."]}, "run_times": {"this_property": ["r²SCAN single point with electric field gradients, 2 runs (12 atoms, 800 eV cutoff): 39 s (432 k-points) and 2.1 min (900 k-points) on 16 vCPUs.", "r²SCAN single point (12 atoms, 432 k-points): 20 s on 16 vCPUs (Intel Xeon).", "Together these used 49 vCPU-minutes."]}}